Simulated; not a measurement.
{"formula": "Mn2FeMoO6", "space_group": "P1", "property": "a calculation that gave no result", "of": {"calculation": "a slab", "settings": {"faces": 3, "most_electrons": 3000, "hybrid_electrons": 1200, "states": true, "thickness": 12, "hybrid": true}, "face": "(1 0 -1)", "cut": "2 of 2"}, "method": {"name": "a slab, for the crystal as relaxed in r²SCAN+U (U = 1.7 eV on Mn, 2.5 eV on Fe and 2.7 eV on Mo)", "program": "dft"}, "notes": ["The remaining notes are on the crystal's structure and ground state.", "The gap in r²SCAN+U may be too narrow, but a U on Mo or W can also open a gap in a crystal that is really a metal.", "r²SCAN+U can choose the wrong magnetic order, or give one to a crystal that really has none.", "With a U, an order of the d orbitals can distort a crystal far more than it really does."], "caution": "Some of these results are doubtful; see the notes after them.", "structure": {"cell": {"a": 5.227, "b": 5.237, "c": 5.523, "alpha": 90.73, "beta": 118.04, "gamma": 119.35}, "sites": [["Mn", "1a", 0, 0, 0], ["Mn", "1a", 0.001, 0.4873, 0.5046], ["Fe", "1a", 0.4539, 0.2217, 0.6693], ["Mo", "1a", 0.4357, 0.7104, 0.1523], ["O", "1a", 0.2652, 0.3296, 0.8562], ["O", "1a", 0.2646, 0.428, 0.35], ["O", "1a", 0.5112, 0.071, 0.3602], ["O", "1a", 0.5166, 0.9303, 0.8625], ["O", "1a", 0.8862, 0.8158, 0.3556], ["O", "1a", 0.9313, 0.5858, 0.8676]], "relaxed_in": "r²SCAN+U (U = 1.7 eV on Mn, 2.5 eV on Fe and 2.7 eV on Mo)", "starting_structure": "a calculated one from the Open Quantum Materials Database"}, "ground_state": {"method": "r²SCAN+U", "program": "dft", "energy_above_hull_meV_per_atom": 68, "magnetic_order": "ferrimagnetic"}, "notes_on_the_results": {"notes": ["Those differ slightly, which adds to the error of any difference between the runs, and can by itself fail a check.", "The slab of (1 0 -1) gave no values. A run needed more time or memory than it was given.", "The remaining notes are on the crystal's structure and ground state.", "The crystal's relaxation began in space group R3 with 10 atoms in the primitive cell, and didn't keep that symmetry.", "In rougher runs, whose k-points may differ, another magnetic order lies only 3.7 meV per Mn or Fe or Mo atom above the one that is given, and has a gap in r²SCAN+U that is about 0.4 eV wider."]}, "run_times": {"this_calculation": ["The learned potential PET-OMat, first guess at the structure, which DFT may not use (10 atoms): 9 s on 4 vCPUs (AMD EPYC).", "The learned potential PET-OMat, screening and relaxations of candidate slabs, 3 runs (at most 96 atoms): from 2.0 min (1 face) to 4.8 min (15 faces) on 16 vCPUs, summing to 9.8 min.", "r²SCAN+U single point, 2 runs (50 atoms, 36 k-points, spin-polarised, cell with vacuum): 19 to 40 min each on 16 vCPUs.", "r²SCAN+U single point, 5 runs (spin-polarised, cell with vacuum): from 66 min (50 atoms, 110 k-points) to 2.1 h (100 atoms, 24 k-points) on 32 vCPUs (Intel Xeon), summing to 7.8 h.", "r²SCAN+U single point, 12 runs (spin-polarised): from 17 s (10 atoms, 288 k-points) to 12 min (50 atoms, 36 k-points, cell with vacuum) on 16 vCPUs, summing to 38 min.", "r²SCAN+U relaxation in a fixed cell (30 atoms, 25 k-points, spin-polarised, cell with vacuum, 14 steps): 24 min on 16 vCPUs (Intel Xeon).", "r²SCAN+U relaxation in a fixed cell, 4 runs (spin-polarised): from 2.2 min (10 atoms, 288 k-points, 7 steps) to 23 min (50 atoms, 49 k-points, cell with vacuum, 10 steps) on 16 vCPUs (Intel Xeon), summing to 38 min.", "r²SCAN+U single point with band energies, 2 runs (spin-polarised): 13 s (10 atoms, 210 k-points, bands at 1 k-point) and 10 min (50 atoms, 121 k-points, bands at 38 k-points, cell with vacuum) on 16 vCPUs.", "r²SCAN+U single point with band energies (10 atoms, 4×4×4 k-mesh, bands at 1 k-point, spin-polarised): 25 s on 4 vCPUs (Intel Xeon).", "HSE06 single point with band energies, 2 runs (10 atoms, 4×4×4 k-mesh, bands at 5 k-points, spin-polarised): 25 to 31 s each on 16 vCPUs (AMD EPYC).", "PBEsol+U single point, 2 runs (10 atoms, 3×3×3 k-mesh, spin-polarised): 7 to 11 s each on 4 vCPUs (Intel Xeon).", "PBEsol+U search for the lowest filling of the orbitals (10 atoms, 3×3×3 k-mesh, spin-polarised, light settings): 60 s on 4 vCPUs (Intel Xeon).", "HSE06 single point (30 atoms, 16 k-points, spin-polarised, cell with vacuum): 73 min on 16 vCPUs (AMD EPYC).", "r²SCAN+U single point, out of memory, 3 runs (spin-polarised, cell with vacuum): from 8 s (50 atoms, 110 k-points) to 44 s (100 atoms, 60 k-points) on 32 vCPUs (Intel Xeon), summing to 77 s.", "r²SCAN+U single point, with its SCF unconverged, 3 runs (spin-polarised, cell with vacuum): from 1.8 h (50 atoms, 110 k-points) to 4.5 h (100 atoms, 60 k-points) on 32 vCPUs (Intel Xeon), summing to 9.3 h.", "Together these used 615 vCPU-hours."]}}